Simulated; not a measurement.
{"formula": "MoN", "space_group": "P6_3/mmc", "property": "dilute substitutional solute", "of": {"solute": "Ba", "on_the_site_of": "Mo"}, "method": {"name": "r²SCAN supercell, relaxed in a fixed cell and corrected for its strain", "program": "dft", "known_error": "In pure non-magnetic metals, plain r²SCAN missed 22 measured heats of solution by 0.13 eV on average and up to 0.5, 32 changes of volume by 0.6 Å³ and up to 3.8, with transition metals' the worst, and 18 bindings with a vacancy by 0.07 eV and up to 0.2, and all three heats at saturation were 0.3 to 0.7 eV too high; no compound was checked."}, "notes": ["One atom of Ba took the place of one of Mo in a supercell of 96 atoms that repeats every 9.9 Å, and the atoms were relaxed in the fixed cell. Each of two unlike sites was calculated.", "No site between the atoms was calculated. Each relaxation kept its starting symmetry, so a lower form with less would have been missed. Zero-point motion and the entropy of vibrations are left out.", "An element's sites are numbered in the order in which the structure lists them."], "caution": "Some of these results are doubtful; see the notes after them.", "values": {"replaces": "Mo", "site": ["Mo", "2a", 0, 0, 0], "heat_of_solution_from_its_element_eV": 4.37, "chemical_potential_of_the_replaced_atom_for_that_heat_from_its_element_eV": 0.0, "heat_of_solution_at_saturation_eV": 5.82, "change_of_volume_Å3_per_solute_atom": 16.6}, "structure": {"cell": {"a": 2.846, "c": 11.392}, "sites": [["Mo", "2a", 0, 0, 0], ["Mo", "2b", 0, 0, 0.25], ["N", "4f", "1/3", "2/3", 0.1302]], "relaxed_in": "r²SCAN", "starting_structure": "a calculated one from the Materials Project"}, "ground_state": {"method": "r²SCAN", "program": "dft", "energy_above_hull_meV_per_atom": 47, "magnetic_order": "none"}, "notes_on_the_results": {"notes": ["Its heat of solution on Mo1 is 4.37 eV, counted from bcc Ba (space group Im-3m). That is for the growth of the host that favours the solute most, with a chemical potential, counted from the element at 0 K, of 0.00 eV for Mo, in equilibrium with solid Mo₅N₆ (structure by analogy). It would be 6.73 eV on Mo2. At saturation the heat on Mo1 is 5.82 eV, with chemical potentials, counted from the elements at 0 K, of −1.45 eV for Ba and 0.00 eV for Mo, in equilibrium with solid Ba₅Mo₂N₇ (structure by analogy). The higher that is, the less dissolves there. The other elements' sites weren't calculated, and may be cheaper. The host lies 47 meV per atom above its competing phases, which set the chemical potentials. Its own atoms' are on average that much higher, and one element's may be several times that, which would shift the heats.", "Relaxing moves the nearest atoms: 6 N by 0.21 Å outwards on average. By the cell's stress and the host's bulk modulus, each atom of Ba would swell the crystal by 16.6 Å³, or 167% of a mean atom's volume. For the fixed cell's strain, 0.22 eV has been taken off its energy there. For so large a misfit, larger cells changed the heats by up to 0.2 eV in our tests. No moment was put on the solute.", "The remaining notes are on the crystal's structure and ground state.", "Another structure of this formula, a measured one (COD 1532798) in space group P6_3mc, lies 14 meV per atom below the crystal."]}, "run_times": {"this_property": ["Choice of a supercell: 2 s on 16 vCPUs (Intel Xeon).", "r²SCAN single point, 3 runs (8 atoms, 2,160 k-points): 9 to 11 s each on 4 vCPUs (AMD EPYC), summing to 30 s.", "r²SCAN single point, 4 runs (96 atoms): from 63 s (3×3×3 k-mesh, spin-polarised) to 2.0 min (180 k-points) on 16 vCPUs, summing to 5.6 min.", "r²SCAN relaxation in a fixed cell, 4 runs (96 atoms, 3×3×3 k-mesh): from 35 s (4 steps) to 91 s (9 steps) on 16 vCPUs (AMD EPYC), summing to 3.8 min.", "Together these used 2.5 vCPU-hours.", "Its runs, timed or not, include those on the perfect crystal, but not any shared ones behind its elements' energies and its competing phases."]}}